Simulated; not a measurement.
{"material": "amorphous Sm₀.₉Al₀.₁O₁.₅ on GaN", "family": "amorphous insulators on GaN and silicon carbide", "design": {"channel": "GaN", "host": "Sm", "guest": "Al", "share": 0.1, "nitrogen": 0}, "what": "one cell of amorphous Sm₀.₉Al₀.₁O₁.₅", "formula": "Al4Sm36O60", "method": "Quenched from the melt with the learned potential PET-MAD, which also gave the vibrations, and relaxed with its cell in r²SCAN (our DFT code). The gap with vibrations is from one snapshot, so its difference from the gap at rest is noisy. A gap is at Γ. It passes over one filled level for every 20 anions, and up to as many empty ones that are spread over fewer than ten atoms. The optical permittivity is from r²SCAN in VASP.", "check_against_measurements": {"summary": "Barriers for holes were compared with 18 photoemission values from three groups, mostly of simple oxides on GaN. A change of insulator within one group's values was 0.63 eV off, against 1.03 eV for predicting no change, but among the metal oxides alone it was hardly better than predicting no change. Barriers for electrons failed the same check (1.6 eV off, no better than no change), and oxynitrides, the interface's own dipole and the other properties are unchecked.", "properties": {"barrier for holes": {"bar": "missed, with an error in a change of 0.63 eV, where 0.5 was allowed and predicting no change gives 1.03", "least_change_taken_as_resolved": "0.65 eV"}}, "failed": {"barrier for electrons": "an error in a change of 1.63 eV, against a bar of 0.50 and 1.60 for predicting no change"}}, "known_limit": "Against 12 measured cases on GaN and SiC, ten of this method's conduction edges were within about 0.8 eV, as often high as low. MgO's was about 3 eV too low, and that of an oxide of Al and Ti 1.5 eV too high. So a change in the barrier for electrons between insulators was no better than predicting none. Where our DFT code holds a lanthanide's 4f shell in the core, it uses pslibrary's PAW files with an added f projector. That projector was set by agreement with VASP, so a repeat in VASP isn't wholly independent.", "caveats": ["The learned potential treated Sm as Y. DFT has Sm with its 4f shell in the core, so the edges leave out any 4f levels.", "By our own rule, a cell is partly crystallised if its cations' strongest Bragg peak is over half a perfect crystal's. Glassy ones have 0.15 to 0.4 of it, and some lie between.", "The hybrid's gaps of these glasses can miss those of real films by about 2 eV either way. Silica's is 9.9 eV against a measured 8.9 (Afanas'ev and Stesmans, 2000), and MgO's barriers on GaN are 2.3 eV for holes and 0.1 for electrons, against a measured 1.2 and 2.8 (Supardan and colleagues, 2019)."], "quench_ps": 13.8, "partly_crystallised": false, "density_g_cm3": 6.982, "optical_permittivity_zz": 3.994, "gap_ev": {"r2scan": 3.957, "hse06": 4.924, "dielectric_dependent_pbe0": 5.66, "dielectric_dependent_pbe0_with_vibrations": 5.394}, "cations": {"Al": {"anions_around": 4.25, "median_bond_angstrom": 1.773}, "Sm": {"anions_around": 6.361, "median_bond_angstrom": 2.361}}, "largest_force_left_ev_angstrom": 0.048, "structure_from_learned_potential": {"lattice_angstrom": [[11.313, 0.0, 0.0], [0.0, 11.313, 0.0], [0.0, 0.0, 11.313]], "sites_fractional": [["O", 0.0757, 0.3003, 0.2533], ["Sm", 0.3991, 0.4544, 0.1316], ["Sm", 0.4009, 0.2072, 0.6838], ["Sm", 0.9376, 0.1937, 0.1476], ["O", 0.5459, 0.8566, 0.0884], ["O", 0.9025, 0.5428, 0.5496], ["O", 0.2573, 0.0902, 0.6009], ["Sm", 0.3616, 0.1858, 0.9632], ["Sm", 0.0917, 0.2513, 0.8923], ["Sm", 0.2699, 0.7037, 0.2702], ["O", 0.2756, 0.8452, 0.9134], ["O", 0.0754, 0.0546, 0.1617], ["Sm", 0.713, 0.1331, 0.827], ["Sm", 0.4656, 0.913, 0.9147], ["O", 0.92, 0.1644, 0.8086], ["O", 0.0674, 0.7663, 0.2402], ["O", 0.1749, 0.5369, 0.3102], ["O", 0.5874, 0.3204, 0.3925], ["Sm", 0.5403, 0.4509, 0.5528], ["O", 0.5259, 0.8898, 0.4145], ["Sm", 0.1931, 0.9302, 0.0732], ["Al", 0.7603, 0.6007, 0.581], ["O", 0.7948, 0.31, 0.2328], ["O", 0.7229, 0.5949, 0.9392], ["O", 0.9249, 0.8095, 0.4442], ["Sm", 0.7262, 0.152, 0.3922], ["O", 0.363, 0.8666, 0.6294], ["Sm", 0.7464, 0.748, 0.8155], ["O", 0.0354, 0.8406, 0.0098], ["Sm", 0.6495, 0.2655, 0.09], ["O", 0.2136, 0.7685, 0.4495], ["O", 0.0049, 0.4001, 0.7526], ["Sm", 0.9439, 0.3445, 0.3805], ["O", 0.5738, 0.8256, 0.7899], ["O", 0.4324, 0.6275, 0.2062], ["O", 0.2171, 0.2775, 0.0568], ["O", 0.265, 0.2898, 0.8125], ["Sm", 0.0951, 0.7072, 0.8855], ["O", 0.2374, 0.5261, 0.035], ["O", 0.3454, 0.0606, 0.1028], ["O", 0.6806, 0.5271, 0.6919], ["Sm", 0.8991, 0.91, 0.61], ["Sm", 0.2434, 0.4268, 0.4539], ["O", 0.7265, 0.3214, 0.9114], ["Sm", 0.2215, 0.963, 0.7578], ["O", 0.9768, 0.3444, 0.0183], ["Al", 0.4451, 0.2596, 0.38], ["O", 0.4006, 0.1135, 0.3558], ["O", 0.3891, 0.306, 0.5179], ["Al", 0.1333, 0.1316, 0.5172], ["O", 0.7275, 0.6768, 0.2207], ["O", 0.605, 0.4563, 0.1426], ["Sm", 0.7143, 0.9664, 0.0901], ["O", 0.0077, 0.0701, 0.5833], ["O", 0.4691, 0.3956, 0.7314], ["O", 0.22, 0.6129, 0.7728], ["O", 0.3835, 0.5522, 0.5138], ["O", 0.3017, 0.889, 0.2496], ["O", 0.0451, 0.8638, 0.7544], ["Sm", 0.0885, 0.4613, 0.137], ["O", 0.5873, 0.0795, 0.9637], ["O", 0.1607, 0.0549, 0.3877], ["O", 0.8291, 0.0988, 0.0177], ["O", 0.1276, 0.5541, 0.5619], ["O", 0.7408, 0.9794, 0.4966], ["Sm", 0.5834, 0.6596, 0.0859], ["Sm", 0.9985, 0.954, 0.3189], ["Sm", 0.8807, 0.4743, 0.9072], ["Sm", 0.9053, 0.735, 0.1253], ["O", 0.8039, 0.8338, 0.9811], ["Sm", 0.2268, 0.1751, 0.2304], ["Sm", 0.7202, 0.4898, 0.2886], ["O", 0.9071, 0.1297, 0.333], ["Sm", 0.5976, 0.4579, 0.8619], ["O", 0.0961, 0.2855, 0.5114], ["Sm", 0.3157, 0.4786, 0.8601], ["O", 0.4812, 0.3248, 0.9996], ["O", 0.9253, 0.521, 0.2918], ["Sm", 0.9465, 0.9769, 0.8981], ["Sm", 0.7236, 0.8048, 0.385], ["O", 0.3455, 0.337, 0.2864], ["Sm", 0.3165, 0.9429, 0.4538], ["O", 0.1328, 0.0618, 0.9084], ["O", 0.4661, 0.5654, 0.9507], ["O", 0.8244, 0.8966, 0.237], ["O", 0.3796, 0.0593, 0.8183], ["O", 0.7498, 0.7565, 0.6078], ["O", 0.8125, 0.2829, 0.5122], ["Sm", 0.584, 0.9257, 0.6174], ["O", 0.987, 0.5912, 0.0205], ["O", 0.7917, 0.9537, 0.7668], ["O", 0.6312, 0.1029, 0.2179], ["Sm", 0.9396, 0.2471, 0.6433], ["Sm", 0.0285, 0.6485, 0.4073], ["Al", 0.0098, 0.5341, 0.6665], ["O", 0.9433, 0.6262, 0.7777], ["Sm", 0.2869, 0.6849, 0.6061], ["O", 0.6709, 0.5813, 0.4545], ["O", 0.5798, 0.1133, 0.6755], ["Sm", 0.4735, 0.9777, 0.2324]]}, "structure_after_r2scan": {"lattice_angstrom": [[11.512, -0.18, -0.268], [-0.18, 11.341, 0.082], [-0.268, 0.082, 11.814]], "sites_fractional": [["O", 0.0876, 0.3128, 0.2588], ["Sm", 0.3875, 0.4436, 0.1076], ["Sm", 0.3979, 0.2089, 0.6834], ["Sm", 0.9352, 0.1983, 0.1497], ["O", 0.531, 0.8539, 0.0825], ["O", 0.9221, 0.5559, 0.5628], ["O", 0.2585, 0.0888, 0.5997], ["Sm", 0.3607, 0.1672, 0.9646], ["Sm", 0.0938, 0.2602, 0.9009], ["Sm", 0.3565, 0.692, 0.326], ["O", 0.2592, 0.8388, 0.9096], ["O", 0.0716, 0.0543, 0.1631], ["Sm", 0.7091, 0.136, 0.8297], ["Sm", 0.4534, 0.8942, 0.9032], ["O", 0.9156, 0.1735, 0.8096], ["O", 0.0527, 0.7918, 0.2432], ["O", 0.1987, 0.5607, 0.303], ["O", 0.5929, 0.3257, 0.3915], ["Sm", 0.5482, 0.4566, 0.5463], ["O", 0.5173, 0.8496, 0.3964], ["Sm", 0.1822, 0.9048, 0.1073], ["Al", 0.7787, 0.598, 0.5873], ["O", 0.7965, 0.314, 0.23], ["O", 0.7191, 0.5877, 0.9366], ["O", 0.9252, 0.8132, 0.4514], ["Sm", 0.7245, 0.1529, 0.3898], ["O", 0.3872, 0.8673, 0.6272], ["Sm", 0.7544, 0.7417, 0.816], ["O", 0.0251, 0.8354, 0.0123], ["Sm", 0.6468, 0.2647, 0.083], ["O", 0.2149, 0.7745, 0.4707], ["O", 0.0293, 0.4052, 0.7566], ["Sm", 0.9499, 0.35, 0.381], ["O", 0.5732, 0.8055, 0.7941], ["O", 0.4362, 0.6179, 0.1845], ["O", 0.2343, 0.2844, 0.0615], ["O", 0.2671, 0.2806, 0.8138], ["Sm", 0.0939, 0.6988, 0.8987], ["O", 0.2119, 0.5279, 0.9974], ["O", 0.3317, 0.0515, 0.1153], ["O", 0.6935, 0.5179, 0.6876], ["Sm", 0.8954, 0.9117, 0.6143], ["Sm", 0.2442, 0.4229, 0.4382], ["O", 0.7208, 0.3232, 0.9083], ["Sm", 0.1969, 0.9708, 0.762], ["O", 0.9807, 0.3466, 0.0252], ["Al", 0.4516, 0.2632, 0.3785], ["O", 0.4148, 0.1129, 0.3586], ["O", 0.3975, 0.3071, 0.509], ["Al", 0.1348, 0.1323, 0.5188], ["O", 0.7186, 0.6738, 0.2206], ["O", 0.5974, 0.4506, 0.1375], ["Sm", 0.7039, 0.9651, 0.0902], ["O", 0.021, 0.0716, 0.5966], ["O", 0.4496, 0.42, 0.7133], ["O", 0.1805, 0.6126, 0.7476], ["O", 0.3952, 0.57, 0.4893], ["O", 0.3025, 0.8727, 0.2684], ["O", 0.0208, 0.8657, 0.7681], ["Sm", 0.0899, 0.48, 0.1414], ["O", 0.5754, 0.0803, 0.9628], ["O", 0.1603, 0.0622, 0.3929], ["O", 0.8211, 0.1032, 0.0165], ["O", 0.1406, 0.5401, 0.5491], ["O", 0.7312, 0.9783, 0.496], ["Sm", 0.5854, 0.6572, 0.0722], ["Sm", 0.9888, 0.9585, 0.3268], ["Sm", 0.8781, 0.4685, 0.9012], ["Sm", 0.8967, 0.7325, 0.1324], ["O", 0.7916, 0.8329, 0.9866], ["Sm", 0.2306, 0.1764, 0.2312], ["Sm", 0.7161, 0.4849, 0.2883], ["O", 0.9092, 0.1429, 0.3381], ["Sm", 0.5869, 0.4573, 0.8533], ["O", 0.1028, 0.2831, 0.5104], ["Sm", 0.2976, 0.4781, 0.8372], ["O", 0.4791, 0.3224, 0.9812], ["O", 0.9338, 0.5322, 0.2878], ["Sm", 0.94, 0.9785, 0.9062], ["Sm", 0.7177, 0.794, 0.3899], ["O", 0.3573, 0.3384, 0.2818], ["Sm", 0.319, 0.9509, 0.4599], ["O", 0.129, 0.0673, 0.9074], ["O", 0.453, 0.5622, 0.938], ["O", 0.8103, 0.9016, 0.2444], ["O", 0.3723, 0.0514, 0.8148], ["O", 0.7532, 0.7517, 0.6128], ["O", 0.8191, 0.2871, 0.5095], ["Sm", 0.5904, 0.9203, 0.6301], ["O", 0.9733, 0.5924, 0.0262], ["O", 0.7772, 0.9549, 0.7631], ["O", 0.6292, 0.1063, 0.2141], ["Sm", 0.9504, 0.2559, 0.6446], ["Sm", 0.0451, 0.6618, 0.4075], ["Al", 0.0384, 0.5456, 0.6753], ["O", 0.9431, 0.6186, 0.7813], ["Sm", 0.3008, 0.6835, 0.6109], ["O", 0.6901, 0.5826, 0.4579], ["O", 0.574, 0.1145, 0.6801], ["Sm", 0.4721, 0.9712, 0.2321]]}, "run_times": ["r²SCAN and HSE06 on the channel's crystal in our DFT code (4 atoms): 11 s on 16 vCPUs (Intel Xeon).", "melt, quench and vibrations of the glass with PET-MAD, 6 runs (100 atoms): 1,375 to 1,920 s each on 4 vCPUs (AMD EPYC).", "r²SCAN relaxation of the glass in our DFT code, 6 runs (100 atoms): 152 to 867 s each on 16 vCPUs (AMD EPYC).", "levels of the glass in our DFT code, once with HSE06 and twice with dielectric-dependent PBE0, 6 runs (100 atoms): 236 to 836 s each on 16 vCPUs (AMD EPYC, Intel Xeon).", "melt and quench of the insulator on the channel with PET-MAD, 10 runs (277 atoms): 708 to 2,020 s each on 16 vCPUs (AMD EPYC, Intel Xeon).", "r²SCAN relaxation of the stack in our DFT code, 10 runs (367 atoms): 465 to 1,003 s each on 16 vCPUs (AMD EPYC, Intel Xeon)."]}